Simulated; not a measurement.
{"formula": "C3H5LiO4", "space_group": "P2_1/c", "property": "orbital make-up of the electronic states", "method": {"name": "r²SCAN+rVV10, with Löwdin's projections of the states", "program": "our DFT code", "known_error": "In our tests on 61 crystals, our DFT code and VASP agreed within 0.05 eV on a centre and 1 point on a share nine times in ten, but another choice of orbitals often changes a share by 10 to 60% of itself, and typically moves a centre by 0.1 eV, or by 0.3 for an early metal's d and 0.7 for a metal's p."}, "notes": ["Our DFT code projects the states on free atoms' orbitals, made orthogonal by Löwdin's method, and our own script averages over energy, so counts and shares are approximate.", "A shell's centre is the mean energy of the middle 80% of its filled states, over all its element's atoms, and its marks are the means around their 10% and 90% points. Its count includes its share of the bonds, so a formally empty shell has one too.", "What a shell has below the lowest energy that is counted, as in the 2s bands of N, O and F, is left out, so its count can be short.", "Energies are from the valence-band top, and states are counted down to −12 eV. A shell may have gaps between its marks, so its centre is a mean and needn't be a level. Weight in a distant band can pull a mark far out, and the centre too.", "The shares of the highest filled and the lowest empty state are means over any states that are degenerate with them. Those within 0.3 eV can differ, since a flatter band nearby can outweigh that state.", "The rest of the states lies in shells that aren't named, such as most elements' outer s, or in no orbital, as between the atoms. Most metals' empty p shells aren't projected on, so their neighbours' counts and shares take in part of that weight.", "The remaining notes are on the crystal's structure and ground state.", "The gap in r²SCAN+rVV10 is typically 20 to 30% too narrow, by our tests."], "structure": {"cell": {"a": 4.982, "b": 11.395, "c": 8.69, "beta": 106.86}, "sites": [["Li", "4e", 0.1816, 0.1004, 0.2222], ["H", "4e", 0.2181, 0.61, 0.644], ["H", "4e", 0.2963, 0.0921, 0.7637], ["H", "4e", 0.3052, 0.6956, 0.232], ["H", "4e", 0.3383, 0.0241, 0.5885], ["H", "4e", 0.4475, 0.7105, 0.9757], ["C", "4e", 0.1176, 0.2366, 0.4913], ["C", "4e", 0.4238, 0.0909, 0.6797], ["C", "4e", 0.4113, 0.211, 0.6006], ["O", "4e", -0.0104, 0.175, 0.0215], ["O", "4e", 0.0205, 0.1673, 0.3757], ["O", "4e", 0.294, 0.5599, 0.7397], ["O", "4e", 0.5111, 0.6992, 0.2825]], "relaxed_in": "r²SCAN+rVV10", "starting_structure": "a measured one from the Crystallography Open Database"}, "values": {"filled_shells": {"H 1s": {"electrons_per_atom": 0.6, "centre_eV": -5.29, "lower_mark_eV": -9.7, "upper_mark_eV": -1.3}, "C 2p": {"electrons_per_atom": 2.3, "centre_eV": -5.26, "lower_mark_eV": -8.4, "upper_mark_eV": -1.4}, "O 2p": {"electrons_per_atom": 4.8, "centre_eV": -3.2, "lower_mark_eV": -7.3, "upper_mark_eV": -0.5}}, "shares_within_0.3_eV_of_the_valence_band_top_percent": {"O 2p": 75, "C 2p": 19, "H 1s": 4, "the rest": 3}, "shares_within_0.3_eV_of_the_conduction_band_bottom_percent": {"C 2p": 52, "O 2p": 33, "H 1s": 6, "the rest": 9}, "shares_of_the_highest_filled_state_percent": {"O 2p": 77, "C 2p": 18, "H 1s": 1, "the rest": 3}, "shares_of_the_lowest_empty_state_percent": {"C 2p": 51, "O 2p": 32, "H 1s": 7, "the rest": 10}}, "ground_state": {"method": "r²SCAN+rVV10", "program": "our DFT code", "energy_above_hull_meV_per_atom": 155, "magnetic_order": "none"}, "run_times": {"this_property": ["Our DFT code, r²SCAN+rVV10 single point with density of states (52 atoms, 54 k-points, 420-point k-mesh for the density of states): 69 s on 16 vCPUs (AMD EPYC)."]}}